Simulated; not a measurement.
{"formula": "Be3Al2Si6O18", "space_group": "P6/mcc", "property": "the elastic constants, and the bulk, shear and Young's moduli", "method": {"name": "small strains, starting from the crystal as relaxed in r²SCAN+D3", "program": "our DFT code", "run_in": "r²SCAN+D3", "as_run": ["Our DFT code strained the relaxed crystal, in r²SCAN+D3."], "in_general": "The cell is strained slightly along each independent direction, its atoms are relaxed, and the elastic constants are read from the stresses, in the ground state's own method and magnetic order. The moduli are Hill's means for a dense polycrystal at 0 K. They say how a perfect crystal gives at first, and nothing of when it yields or breaks. Our DFT code, VASP or ABINIT gives the forces and stresses, and our own scripts fit the constants to them. Outside our DFT code they also relax the atoms, and they correct VASP's stress for its cutoff."}, "notes": ["Our DFT code strained the relaxed crystal, in r²SCAN+D3."], "values": {"bulk_modulus_in_GPa": 188, "shear_modulus_in_GPa": 79, "Young's_modulus_in_GPa": 208}, "structure": {"cell": {"a": 9.2, "c": 9.193}, "sites": [["Be", "6f", 0.5, 0, 0.25], ["Al", "4c", "1/3", "2/3", 0.25], ["Si", "12l", 0.1158, 0.3881, 0], ["O", "12l", 0.0738, 0.7633, 0], ["O", "24m", 0.1453, 0.4991, 0.1455]], "relaxed_in": "r²SCAN+D3", "starting_structure": "a measured one from the Crystallography Open Database"}, "notes_on_the_results": {"notes": ["Elastic constants in GPa (atoms relaxed under strains of about 1%, x along a and y in the plane of a and b): C₁₁ = 315, C₁₂ = 134, C₁₃ = 126, C₃₃ = 291, C₄₄ = 65.5.", "A polycrystal, by Hill's mean: bulk modulus 188 GPa, shear modulus 79.0 GPa, Young's modulus 208 GPa, Poisson's ratio 0.32."]}, "run_times": {"this_calculation": ["Our DFT code, r²SCAN+D3 relaxation in a fixed cell for the elastic constants, 5 runs (58 atoms, 4×4×4 k-mesh): from 35 s (4 steps) to 2.1 min (7 steps) on 16 vCPUs (AMD EPYC), summing to 6.3 min."]}}